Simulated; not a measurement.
{"formula": "BaIrO4", "space_group": "P-1", "property": "relaxed structure and formation energy", "method": {"name": "r²SCAN", "program": "Our DFT code, and our DFT code for spin–orbit coupling, in r²SCAN's locally collinear form", "known_error": "On oxides and halides in our tests, it missed measured formation enthalpies by 0.07 eV per atom and volumes by 1% on average. Its competing phases and elements may have used any of our builds. Put on one zero, their energies agreed within 0.13 meV per atom in nine of ten, but about one magnetic run in fifty ended in another state."}, "notes": ["The values with spin–orbit coupling rest on a further run, with no atom moved and the spins started along c. All the others leave it out. In our tests on six compounds, our DFT code and VASP differed by 0.01 eV per atom on average in the coupling's effect on the formation energy.", "The hull is built from a list of measured and predicted phases of these elements, in the same method. Most of those were relaxed by a learned potential and then loosely by DFT, which in a few left the potential's cell as it was.", "In our tests the cohesive energies of 22 transition metals missed by 0.4 eV per atom on average, and a compound carries its elements' errors in proportion.", "A label such as O1 counts that element's sites, in the structure's order.", "The formation energy is relative to bcc Ba, fcc Ir and O₂ molecules.", "Its gap is called direct or indirect in the zone of the magnetic cell, which is twice as large as the crystal's primitive cell and folds its bands.", "The magnetic orders were compared without spin–orbit coupling, which is strong on Ir, and can change which is lowest.", "r²SCAN can choose the wrong magnetic order, or give one to a crystal that really has none."], "caution": "Some of these results are doubtful; see the notes after them.", "structure": {"cell": {"a": 5.677, "b": 6.207, "c": 6.346, "alpha": 102.33, "beta": 109.86, "gamma": 100.52}, "sites": [["Ba", "2i", 0.1447, 0.2479, 0.3365], ["Ir", "2i", 0.4966, 0.2516, 0.9962], ["O", "2i", 0.2091, 0.139, 0.7269], ["O", "2i", 0.3077, 0.9627, 0.0667], ["O", "2i", 0.3224, 0.6602, 0.6849], ["O", "2i", 0.3229, 0.5075, 0.0783]], "relaxed_in": "r²SCAN", "before_relaxation": {"source": "a calculated one from the Alexandria database", "space_group": "C2/c", "cell": {"a": 7.415, "b": 10.036, "c": 6.272, "beta": 113.1}, "sites": [["Ba", "4e", 0, 0.1474, 0.25], ["Ir", "4e", 0, 0.5015, 0.25], ["O", "8f", 0.0085, 0.3735, 0.5055], ["O", "8f", 0.2281, 0.0069, 0.6228]]}}, "values": {"formation_energy_eV_per_atom": -1.584, "energy_above_hull_meV_per_atom": 71, "cohesive_energy_eV_per_atom": 5.0, "band_gap_eV": 0.57, "gap_is_direct": false, "least_direct_gap_eV": 0.58, "density_g_per_cm3": 6.62, "volume_Å3_per_atom": 16.45, "magnetic_order": "antiferromagnetic", "kind_of_order_is_decided_in_this_method": false, "net_moment_μB_per_formula_unit": 0.0, "formation_energy_with_spin_orbit_eV_per_atom": -1.603, "band_gap_with_spin_orbit_eV": 0.58, "dimensions_of_bonding": 3, "is_polar": false, "nearest_neighbours_Å": {"Ir–O": 1.8, "Ba–O": 2.63}, "neighbours": {"Ba": "8 O at 2.63 to 3.03 Å [1 more O at 3.68 Å]", "Ir": "6 O at 1.80 to 2.13 Å [IrO₆ octahedron, uneven bonds, angles 79 to 105°]", "O1": "1 Ir at 1.80 Å and 2 Ba at 2.63 and 2.69 Å", "O2": "2 Ir at 1.94 and 2.13 Å (101° apart) and 2 Ba at 2.70 and 2.78 Å", "O3": "1 Ir at 1.83 Å and 3 Ba (1 at 2.75, 1 at 2.78 and 1 at 3.03 Å)", "O4": "2 Ir at 1.89 and 2.08 Å (101° apart) and 1 Ba at 2.82 Å"}, "shortest_distances_of_other_pairs_Å": {"Ir–Ir": 3.07, "Ba–Ir": 3.4}, "lowest_mixture_of_other_formulas": [{"formula": "Ba4Ir6O19", "space_group": "I23", "share_of_atoms": 0.483, "formation_energy_eV_per_atom": -1.574, "structure_is_by_analogy": true}, {"formula": "Ba3Ir2O9", "space_group": "R-3c", "share_of_atoms": 0.467, "formation_energy_eV_per_atom": -1.912, "structure_is_from": "Alexandria"}, {"formula": "O2", "space_group": "C2/m", "share_of_atoms": 0.05, "formation_energy_eV_per_atom": -0.028, "structure_is_from": "the Materials Project"}], "energy_above_that_mixture_meV_per_atom": 71}, "notes_on_the_results": {"notes": ["DFT reaches this structure both by itself and after a learned potential has taken the relaxation's first steps. Its relaxation looked for no distortion of lower symmetry, except any that an order of spins or orbitals brings. A separate calculation of its harmonic phonons, in the same method, gave an imaginary mode. That may mean that the crystal would distort at 0 K, but in a metal or a magnet it can also be only an error of that calculation. These values are for the structure as given.", "The crystal's relaxation began in space group C2/c with 12 atoms in the primitive cell, and didn't keep that symmetry.", "Through its 8 O, Ba shares a face with 1 Ir, edges with 4 Ba and 2 Ir, and corners with 2 Ba and 4 Ir. Through its 6 O, Ir shares a face with 1 Ba, edges with 2 Ba and 2 Ir, and corners with 4 Ba.", "No other structure of this formula was found to lie lower.", "The magnetic order is undecided, since the lowest states are too close to rank with confidence.", "Without a U, the gap in r²SCAN of a compound with moments on an open d shell can be several times too narrow.", "The two runs' gaps are 0.59 eV with the coupling and 0.57 eV without it, and the gap that is given adds that change to the ground state's own.", "With spin–orbit coupling, Ir's spin density can point many ways within each atom, and r²SCAN has no unique form for that. The run with it takes the locally collinear form, which follows the spin's direction at each point. The gap and Ir's spin can depend strongly on that choice, and on the code. The projected form, which is our DFT code's default and takes only the spin along one axis, tends to give narrower gaps, and the multicollinear form wider ones. None is known to be the most accurate. We haven't tested this form's energies or densities of states against another code."]}, "run_times": {"relaxation_and_ground_state": ["The learned potential PET-MAD, first guess at the structure, which DFT may not use (12 atoms): 10 s on 4 vCPUs (AMD EPYC).", "Our DFT code, r²SCAN single point, 5 runs (12 atoms): from 10 s (96 k-points, light settings) to 25 s (96 k-points, spin-polarised, light settings) on 4 vCPUs (AMD EPYC), summing to 78 s.", "Our DFT code, r²SCAN single point, 38 runs (spin-polarised): from 6 s (12 atoms, 150 k-points, light settings) to 48 s (24 atoms, 112 k-points) on 16 vCPUs (AMD EPYC), summing to 8.7 min.", "Our DFT code, r²SCAN relaxation, 12 runs (spin-polarised): from 7 s (12 atoms, 45 k-points, 2 steps) to 68 s (24 atoms, 60 k-points, 9 steps) on 16 vCPUs (AMD EPYC), summing to 5.5 min.", "Our DFT code, r²SCAN single point with band energies, 2 runs (24 atoms, 120 k-points, spin-polarised): 35 s (bands at 52 k-points) and 55 s (bands at 216 k-points) on 16 vCPUs (AMD EPYC).", "Our DFT code, r²SCAN single point with band energies (24 atoms, 40 k-points, bands at 14 k-points, spin-polarised): 23 s on 16 vCPUs (Intel Xeon).", "Our DFT code, r²SCAN+SOC single point with band energies (24 atoms, 40 k-points, bands at 14 k-points, with a search for the band edges over many further k-points): 66 s on 16 vCPUs (Intel Xeon).", "Together these used 4.7 vCPU-hours."]}}